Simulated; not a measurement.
{"series": "Ions by the loss of F from SnFX2, in the gas", "what_changes": "the ligand X", "about": "These values are gathered from the members' own records, and the series may have further members that aren't given here. A pair of members is compared in the methods that have both. The methods disagree on it if two put it in opposite orders, each by more than any stated margin, and it's otherwise too close to tell if one is within that margin. Signs are counted likewise. A percentage is null where the mean size is within the margin. Agreement between methods doesn't show that they're right.", "quantities": [{"quantity": "the threshold at 0 K of dissociative attachment, with the electron on what is lost, in eV", "methods_and_checks": ["A threshold is the least energy that an electron has to bring for the parts at rest, with no barrier or resonance calculated, and a negative one means that the step gives out energy. Single points in PySCF, in a triple-zeta basis with diffuse functions (quadruple zeta for CCSD(T)), on ωB97X-D3(BJ) structures, with a shared spin–orbit shift and, unless the value is vertical, zero-point energy. A member may never have been made. Each ion has the lowest form that any start reached. Other isomers weren't searched for, and may lie lower. Thresholds of attachment aren't checked against measurements."], "members": [{"member": "e⁻ + SnH2F → SnH2 + F⁻ (X = H)", "ωB97M-V": 0.53, "PBE0-D3(BJ)": 0.62, "r²SCAN-D4": 0.78, "B2GP-PLYP-D3(BJ)": 0.48, "CCSD(T)": 0.51}, {"member": "e⁻ + SnMe2F → SnMe2 + F⁻ (X = Me)", "ωB97M-V": 0.7, "PBE0-D3(BJ)": 0.78, "r²SCAN-D4": 0.93, "B2GP-PLYP-D3(BJ)": 0.62, "CCSD(T)": 0.67}, {"member": "e⁻ + SnFCl2 → SnCl2 + F⁻ (X = Cl)", "ωB97M-V": -0.46, "PBE0-D3(BJ)": -0.38, "r²SCAN-D4": -0.23, "B2GP-PLYP-D3(BJ)": -0.58, "CCSD(T)": -0.48}, {"member": "e⁻ + SnFBr2 → SnBr2 + F⁻ (X = Br)", "ωB97M-V": -0.34, "PBE0-D3(BJ)": -0.28, "r²SCAN-D4": -0.13, "B2GP-PLYP-D3(BJ)": -0.47, "CCSD(T)": -0.37}, {"member": "e⁻ + SnFI2 → SnI2 + F⁻ (X = I)", "ωB97M-V": -0.15, "PBE0-D3(BJ)": -0.12, "r²SCAN-D4": 0.04, "B2GP-PLYP-D3(BJ)": -0.29, "CCSD(T)": -0.18}, {"member": "e⁻ + SnF(NH2)2 → Sn(NH2)2 + F⁻ (X = NH2, amido)", "ωB97M-V": -0.21, "PBE0-D3(BJ)": -0.07, "r²SCAN-D4": 0.07, "B2GP-PLYP-D3(BJ)": -0.3, "CCSD(T)": -0.22}, {"member": "e⁻ + SnF(OH)2 → Sn(OH)2 + F⁻ (X = OH, hydroxo)", "ωB97M-V": -0.46, "PBE0-D3(BJ)": -0.34, "r²SCAN-D4": -0.21, "B2GP-PLYP-D3(BJ)": -0.57, "CCSD(T)": -0.49}], "agreement": {"margin": 0.05, "all methods": {"on_each_member's_sign": {"agree": 5, "disagree": 1, "too_close_to_tell": 1}, "on_each_pair's_order": {"agree": 19, "disagree": 0, "too_close_to_tell": 2}}, "PBE0-D3(BJ) against ωB97M-V": {"on_each_member's_sign": {"agree": 7, "disagree": 0}, "on_each_pair's_order": {"agree": 19, "disagree": 0, "too_close_to_tell": 2}, "mean_difference": 0.0857, "mean_absolute_difference_as_percent_of_the_mean_size": 21.1, "mean_absolute_difference_in_changes_between_members_as_percent_of_their_mean_size": 8.1}, "r²SCAN-D4 against ωB97M-V": {"on_each_member's_sign": {"agree": 5, "disagree": 1, "too_close_to_tell": 1}, "on_each_pair's_order": {"agree": 19, "disagree": 0, "too_close_to_tell": 2}, "mean_difference": 0.234, "mean_absolute_difference_as_percent_of_the_mean_size": 57.5, "mean_absolute_difference_in_changes_between_members_as_percent_of_their_mean_size": 6.5}, "B2GP-PLYP-D3(BJ) against ωB97M-V": {"on_each_member's_sign": {"agree": 7, "disagree": 0}, "on_each_pair's_order": {"agree": 19, "disagree": 0, "too_close_to_tell": 2}, "mean_difference": -0.103, "mean_absolute_difference_as_percent_of_the_mean_size": 25.3, "mean_absolute_difference_in_changes_between_members_as_percent_of_their_mean_size": 7.1}, "CCSD(T) against ωB97M-V": {"on_each_member's_sign": {"agree": 7, "disagree": 0}, "on_each_pair's_order": {"agree": 19, "disagree": 0, "too_close_to_tell": 2}, "mean_difference": -0.0243, "mean_absolute_difference_as_percent_of_the_mean_size": 6.0, "mean_absolute_difference_in_changes_between_members_as_percent_of_their_mean_size": 1.6}}}, {"quantity": "the threshold at 0 K of dissociative ionisation, in eV", "methods_and_checks": ["A threshold is the least energy that an electron has to bring for the parts at rest, with no barrier or resonance calculated, and a negative one means that the step gives out energy. Single points in PySCF, in a triple-zeta basis with diffuse functions (quadruple zeta for CCSD(T)), on ωB97X-D3(BJ) structures, with a shared spin–orbit shift and, unless the value is vertical, zero-point energy. A member may never have been made. Each ion has the lowest form that any start reached. Other isomers weren't searched for, and may lie lower. The check that follows covers only the members that are marked as within it. On 16 measured thresholds of dissociative ionisation (of halomethanes, three hydrides and three carbonyls), ωB97M-V is off by a mean of 0.25 eV (2.1%), which passes the limit of 3% that was set beforehand, as do its trends."], "members": [{"member": "e⁻ + SnH2F → SnH2⁺ (as loosely held pieces) + F + 2 e⁻ (X = H)", "note": "SnH2⁺ has 2 stretched or broken Sn–H bonds (2.47 Å) and 1 new H–H contact at a bonding distance (0.76 Å). Without the long bonds, its pieces are Sn (Hirshfeld charge +0.86) and H2 (Hirshfeld charge +0.14). So this value isn't comparable with an intact ion's.", "ωB97M-V": 11.59, "PBE0-D3(BJ)": 11.59, "r²SCAN-D4": 11.88, "B2GP-PLYP-D3(BJ)": 11.45, "CCSD(T)": 11.6}, {"member": "e⁻ + SnMe2F → SnMe2⁺ + F + 2 e⁻ (X = Me)", "ωB97M-V": 11.69, "PBE0-D3(BJ)": 11.57, "r²SCAN-D4": 11.77, "B2GP-PLYP-D3(BJ)": 11.64, "CCSD(T)": 11.78}, {"member": "e⁻ + SnFCl2 → SnCl2⁺ + F + 2 e⁻ (X = Cl)", "ωB97M-V": 12.82, "PBE0-D3(BJ)": 12.68, "r²SCAN-D4": 12.87, "B2GP-PLYP-D3(BJ)": 12.74, "CCSD(T)": 12.87}, {"member": "e⁻ + SnFBr2 → SnBr2⁺ + F + 2 e⁻ (X = Br)", "ωB97M-V": 12.48, "PBE0-D3(BJ)": 12.33, "r²SCAN-D4": 12.52, "B2GP-PLYP-D3(BJ)": 12.37, "CCSD(T)": 12.51}, {"member": "e⁻ + SnFI2 → SnI2⁺ (rearranged) + F + 2 e⁻ (X = I)", "note": "SnI2⁺ has 1 new I–I contact at a bonding distance (3.15 Å). So this value isn't comparable with an intact ion's.", "ωB97M-V": 11.93, "PBE0-D3(BJ)": 11.73, "r²SCAN-D4": 11.98, "B2GP-PLYP-D3(BJ)": 11.71, "CCSD(T)": 11.91}, {"member": "e⁻ + SnF(NH2)2 → Sn(NH2)2⁺ + F + 2 e⁻ (X = NH2, amido)", "ωB97M-V": 11.62, "PBE0-D3(BJ)": 11.5, "r²SCAN-D4": 11.67, "B2GP-PLYP-D3(BJ)": 11.5, "CCSD(T)": 11.66}, {"member": "e⁻ + SnF(OH)2 → Sn(OH)2⁺ + F + 2 e⁻ (X = OH, hydroxo)", "ωB97M-V": 12.35, "PBE0-D3(BJ)": 12.2, "r²SCAN-D4": 12.34, "B2GP-PLYP-D3(BJ)": 12.29, "CCSD(T)": 12.43}], "agreement": {"margin": 0.05, "all methods": {"on_each_member's_sign": {"agree": 7, "disagree": 0}, "on_each_pair's_order": {"agree": 19, "disagree": 2}}, "PBE0-D3(BJ) against ωB97M-V": {"on_each_member's_sign": {"agree": 7, "disagree": 0}, "on_each_pair's_order": {"agree": 19, "disagree": 0, "too_close_to_tell": 2}, "mean_difference": -0.126, "mean_absolute_difference_as_percent_of_the_mean_size": 1.0, "mean_absolute_difference_in_changes_between_members_as_percent_of_their_mean_size": 11.4}, "r²SCAN-D4 against ωB97M-V": {"on_each_member's_sign": {"agree": 7, "disagree": 0}, "on_each_pair's_order": {"agree": 19, "disagree": 1, "too_close_to_tell": 1}, "mean_difference": 0.0786, "mean_absolute_difference_as_percent_of_the_mean_size": 0.7, "mean_absolute_difference_in_changes_between_members_as_percent_of_their_mean_size": 16.1}, "B2GP-PLYP-D3(BJ) against ωB97M-V": {"on_each_member's_sign": {"agree": 7, "disagree": 0}, "on_each_pair's_order": {"agree": 20, "disagree": 0, "too_close_to_tell": 1}, "mean_difference": -0.111, "mean_absolute_difference_as_percent_of_the_mean_size": 0.9, "mean_absolute_difference_in_changes_between_members_as_percent_of_their_mean_size": 11.7}, "CCSD(T) against ωB97M-V": {"on_each_member's_sign": {"agree": 7, "disagree": 0}, "on_each_pair's_order": {"agree": 20, "disagree": 0, "too_close_to_tell": 1}, "mean_difference": 0.04, "mean_absolute_difference_as_percent_of_the_mean_size": 0.4, "mean_absolute_difference_in_changes_between_members_as_percent_of_their_mean_size": 8.1}}}, {"quantity": "the threshold at 0 K of dissociative attachment, with the electron on what remains, in eV", "methods_and_checks": ["A threshold is the least energy that an electron has to bring for the parts at rest, with no barrier or resonance calculated, and a negative one means that the step gives out energy. Single points in PySCF, in a triple-zeta basis with diffuse functions (quadruple zeta for CCSD(T)), on ωB97X-D3(BJ) structures, with a shared spin–orbit shift and, unless the value is vertical, zero-point energy. A member may never have been made. Each ion has the lowest form that any start reached. Other isomers weren't searched for, and may lie lower. Thresholds of attachment aren't checked against measurements."], "members": [{"member": "e⁻ + SnH2F → SnH2⁻ + F (X = H)", "ωB97M-V": 2.73, "PBE0-D3(BJ)": 2.61, "r²SCAN-D4": 2.72, "B2GP-PLYP-D3(BJ)": 2.72, "CCSD(T)": 2.68}, {"member": "e⁻ + SnMe2F → SnMe2⁻ + F (X = Me)", "ωB97M-V": 3.32, "PBE0-D3(BJ)": 3.22, "r²SCAN-D4": 3.34, "B2GP-PLYP-D3(BJ)": 3.27, "CCSD(T)": 3.25}, {"member": "e⁻ + SnFCl2 → SnCl2⁻ + F (X = Cl)", "ωB97M-V": 1.28, "PBE0-D3(BJ)": 1.22, "r²SCAN-D4": 1.4, "B2GP-PLYP-D3(BJ)": 1.21, "CCSD(T)": 1.28}, {"member": "e⁻ + SnFBr2 → SnBr2⁻ + F (X = Br)", "ωB97M-V": 1.27, "PBE0-D3(BJ)": 1.21, "r²SCAN-D4": 1.39, "B2GP-PLYP-D3(BJ)": 1.2, "CCSD(T)": 1.25}, {"member": "e⁻ + SnFI2 → SnI2⁻ + F (X = I)", "ωB97M-V": 1.24, "PBE0-D3(BJ)": 1.19, "r²SCAN-D4": 1.38, "B2GP-PLYP-D3(BJ)": 1.22, "CCSD(T)": 1.25}, {"member": "e⁻ + SnF(NH2)2 → Sn(NH2)2⁻ + F (X = NH2, amido)", "ωB97M-V": 3.06, "PBE0-D3(BJ)": 3.01, "r²SCAN-D4": 3.17, "B2GP-PLYP-D3(BJ)": 3.01, "CCSD(T)": 3.01}, {"member": "e⁻ + SnF(OH)2 → Sn(OH)2⁻ + F (X = OH, hydroxo)", "ωB97M-V": 2.36, "PBE0-D3(BJ)": 2.31, "r²SCAN-D4": 2.47, "B2GP-PLYP-D3(BJ)": 2.3, "CCSD(T)": 2.33}], "agreement": {"margin": 0.05, "all methods": {"on_each_member's_sign": {"agree": 7, "disagree": 0}, "on_each_pair's_order": {"agree": 18, "disagree": 0, "too_close_to_tell": 3}}, "PBE0-D3(BJ) against ωB97M-V": {"on_each_member's_sign": {"agree": 7, "disagree": 0}, "on_each_pair's_order": {"agree": 18, "disagree": 0, "too_close_to_tell": 3}, "mean_difference": -0.07, "mean_absolute_difference_as_percent_of_the_mean_size": 3.2, "mean_absolute_difference_in_changes_between_members_as_percent_of_their_mean_size": 2.8}, "r²SCAN-D4 against ωB97M-V": {"on_each_member's_sign": {"agree": 7, "disagree": 0}, "on_each_pair's_order": {"agree": 18, "disagree": 0, "too_close_to_tell": 3}, "mean_difference": 0.0871, "mean_absolute_difference_as_percent_of_the_mean_size": 4.1, "mean_absolute_difference_in_changes_between_members_as_percent_of_their_mean_size": 5.9}, "B2GP-PLYP-D3(BJ) against ωB97M-V": {"on_each_member's_sign": {"agree": 7, "disagree": 0}, "on_each_pair's_order": {"agree": 18, "disagree": 0, "too_close_to_tell": 3}, "mean_difference": -0.0471, "mean_absolute_difference_as_percent_of_the_mean_size": 2.2, "mean_absolute_difference_in_changes_between_members_as_percent_of_their_mean_size": 2.6}, "CCSD(T) against ωB97M-V": {"on_each_member's_sign": {"agree": 7, "disagree": 0}, "on_each_pair's_order": {"agree": 18, "disagree": 0, "too_close_to_tell": 3}, "mean_difference": -0.03, "mean_absolute_difference_as_percent_of_the_mean_size": 1.5, "mean_absolute_difference_in_changes_between_members_as_percent_of_their_mean_size": 3.3}}}]}